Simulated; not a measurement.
{"formula": "Ga3AlN4", "space_group": "Cm", "property": "core-level binding energy in X-ray photoemission", "of": {"line": "Ga 2p3/2"}, "method": {"name": "HSE06 without the valence electrons' spin–orbit coupling, with a core electron taken out of one atom in a supercell of 64 atoms, and the valence electrons relaxed (ΔSCF)", "program": "dft", "known_error": "In our tests without moments, this calculation in HSE06 put 15 measured lines of elements past Ti too low by 0.4 to 2.8 eV, so only differences between one element's crystals should be set against measurements."}, "notes": ["The hole leaves the supercell charged. The DFT code adds 0.45 eV for its periodic images, with the electrons' permittivity of 5.0 to 5.2 that it gives in r²SCAN.", "Counted from the valence band's top, an energy tells as much of that top as of the atom's charge, and a spectrum that is counted from the Fermi level would lie higher.", "The sites of Ga are numbered as the structure lists them, and a value without a site is the mean over its atoms.", "The energies are the calculation's own, with no measured line to set their scale. In the supercell, the DFT code's search for a lower state of the electrons was off. Satellites, vibrations and surfaces are left out.", "The remaining notes are on the crystal's structure and ground state.", "The gap in r²SCAN is typically 20 to 30% too narrow, by our tests."], "structure": {"cell": {"a": 11.647, "b": 3.164, "c": 5.477, "beta": 118.05}, "sites": [["Ga", "2a", 0, 0, 0], ["Ga", "2a", 0.2487, 0, 0.5817], ["Ga", "2a", 0.498, 0, 0.4964], ["Al", "2a", 0.7482, 0, 0.0808], ["N", "2a", 0.1908, 0, 0.1837], ["N", "2a", 0.4379, 0, 0.7712], ["N", "2a", 0.6879, 0, 0.6937], ["N", "2a", 0.9332, 0, 0.2651]], "relaxed_in": "r²SCAN", "starting_structure": "an ordered model of a disordered alloy, made by putting other elements into a structure from the Materials Project or the Crystallography Open Database and relaxing it with the learned potential PET-OMat"}, "values": {"binding_energy_from_the_valence_band_top_eV": 1112.26, "binding_energy_from_the_valence_band_top_by_site_eV": {"Ga1": 1112.26, "Ga2": 1112.29, "Ga3": 1112.24}, "counted_from": "the valence band's top"}, "ground_state": {"method": "r²SCAN", "program": "dft", "energy_above_hull_meV_per_atom": 4, "magnetic_order": "none"}, "notes_on_the_results": {"notes": ["The same calculation in plain r²SCAN gives a mean of 1118.26 eV. Part of that difference is the core's own, and alike in all of the element's crystals."]}, "run_times": {"this_property": ["HSE06 single point (8 atoms, 64 k-points): 12 s on 16 vCPUs (AMD EPYC).", "r²SCAN DFPT permittivity and Born charges with their ground state (8 atoms, 243 k-points, further k-points of its own for the field's response): 14 s on 16 vCPUs (AMD EPYC).", "pydefect, image-charge correction: 2 s on 4 vCPUs (AMD EPYC).", "HSE06 ΔSCF core-level binding energy from a ground state and a spin-polarised core-hole run, 3 runs (64 atoms, 8 k-points): 18 to 20 min each on 16 vCPUs (AMD EPYC), summing to 56 min.", "r²SCAN single point (8 atoms, 64 k-points): 4 s on 4 vCPUs (AMD EPYC).", "r²SCAN ΔSCF core-level binding energy from a ground state and a spin-polarised core-hole run, 3 runs (64 atoms, 8 k-points): 33 to 49 s each on 16 vCPUs (AMD EPYC), summing to 2.1 min.", "Together these used 16 vCPU-hours."]}}